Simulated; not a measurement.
{"conductor": "Cu (fcc)", "boundary": "Σ7 (111) twist boundary", "disorientation_deg": 38.2, "guest": "Ru", "series": ["The resistance that guests add to the Σ7 (111) twist boundary of Cu (fcc)", "The resistance that Ru adds to conductors' grain boundaries"], "method": "Landauer transmission at zero bias between two semi-infinite perfect crystals, from plane-wave PAW DFT in our DFT code, in r²SCAN, PBEsol and LAK (the meta-GGA of Lebeda, Aschebrock and Kümmel), all on one structure. The junction's potential comes from a slab of 161 atoms, with about 15 Å or more of each crystal, k-points that span 38 Å or more, a Gaussian smearing of 0.1 eV and no search for lower electronic states. Each crystal's potential comes from a bulk run of its own. The plane waves fade out smoothly around 450 eV in r²SCAN, 360 eV in PBEsol and 570 eV in LAK. The conductance per area, G, is averaged over the electrons' energies at 300 K, with the atoms at rest, and is summed over 383 inequivalent k-points in r²SCAN, which the program refined. With G₁ and G₂ the perfect crystals' ballistic conductances, the specific resistance is 1/G − (1/G₁ + 1/G₂)/2, a formula that takes the arriving electrons' directions to be randomised. 1 fΩ m² is 10⁻¹⁵ Ω m². Those sizes and methods are of the cell with 2.58 guests per nm². The clean boundary has the same cutoffs, in its own repeat.", "structure_found_by": "The clean boundary is flat, ordered and at 0 K. 3,445 trials on interatomic potentials, ranked by the learned potential PET-MAD, proposed its forms. r²SCAN relaxed the best in a periodic bicrystal, whose boundaries are about 14 Å apart, and this is the lowest that ended soundly, or the simplest that ties with it. It was then set between two perfect crystals at r²SCAN's lattice, which were held at the offset of that bicrystal's grains, and r²SCAN relaxed the 19 Å between them again, in a slab with about 7 Å or more of each. At 0.86 guests per nm², a learned potential proposed the guest's sites, r²SCAN relaxed 17 of them, and the lowest sound one was taken. Each denser cell starts from that site in a smaller repeat, with no new search, so it needn't be the lowest form at its coverage, and whether it would form wasn't calculated. Every cell was relaxed as a bicrystal with guests at one of its two boundaries, whose grains could part and slide, and then between perfect crystals as the clean one was. The guests are an ordered array, and not a random one. The dilute guest had no moment over 0.1 μB, so no cell has spin.", "tests": "On 15 ordered grain boundaries in 11 conductors, 25 Å of each crystal in the slab changed the resistance by at most 0.5%. Relaxing a region about 10 Å thicker around each of those boundaries changed its resistance by at most 2%. As a second code, SIESTA with TBtrans repeated 200 of our smaller ordered boundaries in PBEsol, on the same structures and by the same formula. Of those, 95 had a guest, and 183 were drawn at random. It gave no result on 2 more. Our DFT code's whole resistance differed from SIESTA's by a median 1.3%, and by at most 20%. In seven null tests, in which the guest was the host's own atom in a shaken supercell, the resistance came within 1.5% of the clean boundary's, and our margin for a real change is twice that. Without the refined run, what the guests add in the main method moved by a median 0.2% of the clean boundary's resistance, and by at most 3%, in 51 cells of 19 cases. A null test at copper's coherent twin was then 3.6% off, so without that run the margin is 7% at a boundary that reflects under a tenth.", "lab_check": "We found no usable measurement of what a known amount of an impurity adds to a boundary's resistance. On elemental metals' clean boundaries this method missed its lab check, as in earlier studies, since real polycrystals resisted up to several times as much.", "the_dilute_site": {"about": "In r²SCAN, PBEsol and RPBE, on r²SCAN's structures, scaled to each method's lattice, at a fixed length and at 0 K. A negative energy favours the boundary over the guest's lowest site in the bulk. In 20 tests, twice the area moved such an energy by about 0.04 eV on average (3 to 6% of the mean size), and by 0.2 eV at most. The lab check above isn't of these energies.", "sort": "in place of Cu", "distance_from_the_boundary's_plane_A": 3.12, "segregation_energy_eV": {"r²SCAN": 0.02, "PBEsol": 0.02, "RPBE": 0.04}}, "by_coverage": [{"guests_per_nm2": 0.86, "guests'_spacing_along_their_rows_and_between_those_A": [11.6, 10.0], "doubts": ["Some of these results are doubtful; see the notes after them."], "results": {"r²SCAN": {"specific_resistance_fOhm_m2": 0.241, "conductance_per_fOhm_m2": 0.8801, "perfect_crystal's_ballistic_conductance_per_fOhm_m2": 1.12, "percent_of_channels_reflected": 21.2, "percent_that_must_reflect_for_want_of_a_channel_at_the_same_wavevector_of_this_cell": 1.0, "program's_estimate_of_the_k_sum's_error_in_the_conductance_percent": 0.4}, "PBEsol": {"specific_resistance_fOhm_m2": 0.243, "conductance_per_fOhm_m2": 0.8771, "perfect_crystal's_ballistic_conductance_per_fOhm_m2": 1.12, "percent_of_channels_reflected": 21.4, "percent_that_must_reflect_for_want_of_a_channel_at_the_same_wavevector_of_this_cell": 1.0, "program's_estimate_of_the_k_sum's_error_in_the_conductance_percent": 0.4}, "LAK": {"specific_resistance_fOhm_m2": 0.239, "conductance_per_fOhm_m2": 0.8807, "perfect_crystal's_ballistic_conductance_per_fOhm_m2": 1.12, "percent_of_channels_reflected": 21.1, "percent_that_must_reflect_for_want_of_a_channel_at_the_same_wavevector_of_this_cell": 1.0, "program's_estimate_of_the_k_sum's_error_in_the_conductance_percent": 0.6}}, "clean_boundary's_specific_resistance_fOhm_m2": {"r²SCAN": 0.104, "PBEsol": 0.106, "LAK": 0.105}, "added_resistance_fOhm_m2": {"r²SCAN": 0.137, "PBEsol": 0.138, "LAK": 0.135}, "added_as_percent_of_the_clean": {"r²SCAN": 132, "PBEsol": 130, "LAK": 129}, "agreement": "All 3 methods with a value have it raise the resistance, by 129% to 132%.", "in_r²SCAN": {"guest's_neighbours_within_1.25_times_its_shortest_bonds_A": {"Cu": [2.55, 2.55, 2.55, 2.55, 2.55, 2.55, 2.56, 2.56, 2.56, 2.56, 2.56, 2.56]}, "widening_over_the_clean_boundary_A": 0.01, "grains'_slide_from_the_start_A": 0.99, "largest_change_in_a_distance_under_3.5_A_from_the_start_A": 0.85, "guest's_Bader_charge_e": -0.24}, "notes_on_the_results": {"doubts": ["From its start at the searched site the grains slid by 1.0 Å, and neighbours' distances changed by up to 0.8 Å. So the boundary has changed its form, and the added resistance includes that.", "In r²SCAN and PBEsol and LAK this cell or the clean one lacks the second, refined self-consistent run, so their difference is less sure."]}}, {"guests_per_nm2": 2.58, "guests'_spacing_along_their_rows_and_between_those_A": [6.7, 5.8], "doubts": ["Some of these results are doubtful; see the notes after them."], "results": {"r²SCAN": {"specific_resistance_fOhm_m2": 0.552, "conductance_per_fOhm_m2": 0.6903, "perfect_crystal's_ballistic_conductance_per_fOhm_m2": 1.11, "percent_of_channels_reflected": 38.1, "percent_that_must_reflect_for_want_of_a_channel_at_the_same_wavevector_of_this_cell": 4.0, "program's_estimate_of_the_k_sum's_error_in_the_conductance_percent": 0.6}, "PBEsol": {"specific_resistance_fOhm_m2": 0.556, "conductance_per_fOhm_m2": 0.6878, "perfect_crystal's_ballistic_conductance_per_fOhm_m2": 1.11, "percent_of_channels_reflected": 38.3, "percent_that_must_reflect_for_want_of_a_channel_at_the_same_wavevector_of_this_cell": 4.0, "program's_estimate_of_the_k_sum's_error_in_the_conductance_percent": 0.6}, "LAK": {"specific_resistance_fOhm_m2": 0.547, "conductance_per_fOhm_m2": 0.6928, "perfect_crystal's_ballistic_conductance_per_fOhm_m2": 1.12, "percent_of_channels_reflected": 37.9, "percent_that_must_reflect_for_want_of_a_channel_at_the_same_wavevector_of_this_cell": 4.0, "program's_estimate_of_the_k_sum's_error_in_the_conductance_percent": 0.6}}, "clean_boundary's_specific_resistance_fOhm_m2": {"r²SCAN": 0.104, "PBEsol": 0.106, "LAK": 0.105}, "added_resistance_fOhm_m2": {"r²SCAN": 0.448, "PBEsol": 0.45, "LAK": 0.442}, "added_as_percent_of_the_clean": {"r²SCAN": 431, "PBEsol": 425, "LAK": 423}, "agreement": "All 3 methods with a value have it raise the resistance, by 423% to 431%.", "in_r²SCAN": {"guest's_neighbours_within_1.25_times_its_shortest_bonds_A": {"Cu": [2.54, 2.54, 2.54, 2.54, 2.55, 2.55, 2.57, 2.57, 2.57, 2.57, 2.57, 2.57]}, "widening_over_the_clean_boundary_A": 0.03, "grains'_slide_from_the_start_A": 1.03, "largest_change_in_a_distance_under_3.5_A_from_the_start_A": 0.85, "guest's_Bader_charge_e": -0.24}, "notes_on_the_results": {"doubts": ["From its start at the searched site the grains slid by 1.0 Å, and neighbours' distances changed by up to 0.8 Å. So the boundary has changed its form, and the added resistance includes that.", "In r²SCAN and PBEsol and LAK this cell or the clean one lacks the second, refined self-consistent run, so their difference is less sure."]}}], "the_boundary": {"about": "In r²SCAN, for the clean boundary in the periodic bicrystal. A bond joins atoms within 3.05 Å. An atom is disturbed if its neighbours lie, as a root mean square, over a tenth of the shortest bond from their places in either grain.", "lattice_constants_A": [3.576, 3.576, 3.576], "energy_J_m2": 0.41, "excess_volume_A3_per_A2": 0.11, "repeat's_area_A2": 38.8, "the_boundary's_plane_is": "no mirror or glide plane", "disturbed_atoms_per_nm2": 36.1, "net_bonds_missing_per_nm2": 5.2, "shortest_distances_A": {"bicrystal": {"Cu–Cu": 2.35}, "bulk": {"Cu–Cu": 2.53}}}, "structure_at_2.58_guests_per_nm2": {"guest's_place_among_the_atoms_between_counted_from_0": 45, "repeat_in_the_plane_A": [[6.6894, 0.0, 0.0], [3.3447, 5.7932, 0.0]], "lower_crystal": {"fills_the_heights_below_A": 3.16, "vectors_A": [[0.4778, -2.4828, 0.0], [2.3891, -0.8276, 0.0], [0.9556, -1.1035, 2.0644]], "atoms_A": [["Cu", 5.313, 5.806, 6.257]]}, "atoms_between_A": [["Cu", 1.013, 1.117, 4.192], ["Cu", 3.401, 0.289, 4.191], ["Cu", 9.136, 5.255, 4.191], ["Cu", 4.835, 4.427, 4.192], ["Cu", 7.224, 3.6, 4.191], ["Cu", 2.924, 2.772, 4.192], ["Cu", 5.312, 1.945, 4.191], ["Cu", 6.268, 0.844, 6.254], ["Cu", 1.49, 2.497, 6.257], ["Cu", 3.877, 1.668, 6.254], ["Cu", 7.703, 4.979, 6.254], ["Cu", 1.968, 0.014, 6.256], ["Cu", 5.791, 3.324, 6.256], ["Cu", 3.401, 4.152, 6.256], ["Cu", 4.835, 0.566, 8.313], ["Cu", 6.27, 4.7, 8.315], ["Cu", 4.352, 3.049, 8.315], ["Cu", 3.881, 5.536, 8.315], ["Cu", 6.747, 2.22, 8.325], ["Cu", 8.655, 3.876, 8.325], ["Cu", 2.446, 1.395, 8.325], ["Cu", 3.404, 0.277, 10.372], ["Cu", 5.301, 1.949, 10.371], ["Cu", 9.143, 5.265, 10.373], ["Cu", 4.833, 4.429, 10.372], ["Cu", 1.026, 1.118, 10.398], ["Cu", 2.916, 2.784, 10.398], ["Cu", 7.217, 3.59, 10.399], ["Cu", 6.263, 0.908, 12.419], ["Cu", 3.828, 1.629, 12.418], ["Cu", 7.763, 4.956, 12.424], ["Cu", 5.741, 3.326, 12.46], ["Cu", 5.337, 5.769, 12.464], ["Cu", 3.419, 4.191, 12.463], ["Cu", 1.487, 2.498, 12.491], ["Cu", 4.81, 4.433, 14.577], ["Cu", 2.391, 3.612, 14.59], ["Cu", 6.732, 2.748, 14.592], ["Cu", 1.958, 1.144, 14.592], ["Cu", 7.144, 5.3, 14.672], ["Cu", 6.229, 0.231, 14.675], ["Cu", 4.388, 1.978, 14.679], ["Cu", 6.217, 4.156, 16.703], ["Cu", 0.998, 0.0, 16.703], ["Cu", 3.862, 3.353, 16.705], ["Ru", 1.464, 2.503, 16.713], ["Cu", 3.391, 0.851, 16.727], ["Cu", 8.617, 4.997, 16.727], ["Cu", 5.759, 1.658, 16.727], ["Cu", 5.759, 5.539, 18.79], ["Cu", 3.375, 4.706, 18.79], ["Cu", 5.288, 3.058, 18.79], ["Cu", 4.807, 0.572, 18.808], ["Cu", 7.19, 1.387, 18.816], ["Cu", 7.666, 3.895, 18.816], ["Cu", 2.911, 2.228, 18.816], ["Cu", 4.336, 1.953, 20.87], ["Cu", 6.717, 2.779, 20.869], ["Cu", 2.418, 3.608, 20.869], ["Cu", 4.807, 4.435, 20.858], ["Cu", 7.192, 5.267, 20.87], ["Cu", 6.239, 0.29, 20.87], ["Cu", 1.941, 1.123, 20.869]], "upper_crystal": {"fills_the_heights_above_A": 21.899, "vectors_A": [[1.9113, -1.6552, 0.0], [2.3891, 0.8276, 0.0], [1.4334, -0.2759, 2.0644]], "atoms_A": [["Cu", 2.896, 2.228, 18.803]]}}, "notes_on_the_results": {"doubts": ["In r²SCAN the guest hardly binds to this boundary, if at all, so it wouldn't gather there. Its site lies 3.1 Å from the plane, inside a grain."]}, "run_times": ["r²SCAN relaxation between two leads, in our DFT code (105 atoms): 12 s on one H200.", "r²SCAN relaxation of a bicrystal and its third vector, in our DFT code, 4 runs (91 to 273 atoms): 132 to 881 s each on 32 vCPUs (AMD EPYC, Intel Xeon).", "r²SCAN relaxation between two leads, in our DFT code, 2 runs (105 to 315 atoms): 91 to 675 s each on 32 vCPUs (AMD EPYC).", "r²SCAN transmission in our DFT code, 2 runs (161 to 483 atoms): 295 to 1,408 s each on one H100.", "PBEsol transmission in our DFT code, 2 runs (161 to 483 atoms): 278 to 754 s each on one H100.", "LAK transmission in our DFT code, 2 runs (161 to 483 atoms): 260 to 2,738 s each on one H100.", "r²SCAN transmission in our DFT code (161 atoms): 2,180 s on 32 vCPUs (Intel Xeon).", "PBEsol transmission in our DFT code (161 atoms): 2,778 s on 32 vCPUs (Intel Xeon).", "LAK transmission in our DFT code (161 atoms): 2,659 s on 32 vCPUs (Intel Xeon)."]}